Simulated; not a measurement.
{"property": "XPS core-level shifts at a defect", "host": "germanium", "formula": "Ge", "space_group": "Fd-3m", "defect": "O on a site of Ge", "symbol": "O_Ge(0)", "charge": 0, "series": ["Core-level shifts of O in germanium", "Core-level shifts of the host's atoms around a guest on a site of Ge in germanium"], "method": "Every value is calculated by DFT, and not measured, in the plane-wave PAW program VASP 6.6.1. The cell has 216 sites, on the measured lattice (at 298 K, doi:10.1107/S0021889875010965), with one mean-value k-point, a cutoff of 410 eV, a finer grid for the density than usual and the PAW files Ge_GW and O. The Ge that gets a hole has Ge_d_GW instead, whose d shell is in the valence, both with the hole and without, but not in the relaxation or the table of atoms. The start is the lowest state of this charge in an earlier search of many sites, shapes and spins, in r²SCAN and HSE06. Its relaxation is in the meta-GGA r²SCAN, as a closed shell. That state's bonds, charges and core levels are used to choose at most three atoms, within 5.5 Å of the defect. On that structure, r²SCAN, the screened hybrid HSE06 and the GGA PBEsol give each one's binding energy as the difference of two total energies (ΔSCF), without and with a whole core hole. Its electron leaves the cell, the valence electrons relax, and the atoms and the other core electrons are held. The hole has no spin, and there is no spin–orbit coupling. Such an energy holds a constant of the PAW file, so only its shift is given, from a reference in the same supercell. Our own code aligns each cell with the perfect one by its far atoms' core levels, and takes out the potential of a charged defect's images, as Kumagai and Oba's point charges (Phys. Rev. B 89, 195205) in the crystal's calculated static permittivity. Bader charges are from critic2, with the smooth valence density summed in the whole density's basins, so they can differ from all-electron ones. The warm-ups start from neutral atoms' density, which in a charged cell draws a harmless warning from VASP's mixer (BRMIX).", "definitions": "A positive shift is to a higher binding energy. It's that between two peaks of one sample, with one Fermi level, in the limit of few defects. A defect that moves the Fermi level also moves all the peaks together, which isn't counted. A charged defect's own potential is counted, with no screening by free carriers or by a nearby defect of the other sign. The initial-state part is from the Kohn–Sham core level in the ground state, and the screening part is the rest, which is negative where the electrons screen the hole better than at the reference. The final state is the one that an SCF with a closed shell reached, and there are no satellites, widths or intensities. Few atoms lie beside a dilute defect, so a shift doesn't show that its peak could be seen. A small v is a vacancy.", "lab_check": "This method missed its lab check, whose mark was a mean miss of 25%. On 36 shifts of a host's atom with one or two known bonds changed, r²SCAN's mean miss was 0.63 eV, or 56% of the measured shifts' mean size (59% in HSE06 and 52% in PBEsol). Of the 34 that were measured at 0.3 eV or more, it gave 33 the right sign and 1 almost no shift, but it gave the smaller shift of Si–H in silicon the wrong sign. All are lines of O, C, Si, Ge or As, so no metal's line was checked, and none was measured at a lone defect in a bulk crystal. They are of the same bond at a surface, at an interface or in a film, where its strain, screening and charge differ. Our shift was too large in 13 of the 14 where our defect was charged (mostly O–H), and too small in 15 of the 22 where it was neutral. On 6 shifts between two forms of a guest, mostly in heavily doped or implanted samples, r²SCAN's mean miss was 2.55 eV (89%), with every sign right. Most of that miss is from two shifts in SiO₂ between forms of opposite charge, which it made about 2.5 times too large.", "known_error": "In our tests in r²SCAN, a cell about twice as large moved 35 shifts at 16 charged defects by a mean 0.02 eV (1.5% of their mean size) and at most 0.08, and 12 shifts at 6 neutral ones by a mean 0.04 eV (6%) and at most 0.15, at a deep defect in silicon. A cutoff of 600 eV with harder PAW files for the light elements moved 20 shifts by a mean 0.01 eV (0.7%). Like atoms' core levels in the perfect cells differ by up to 0.04 eV, and mostly by under 0.01, so a shift of under 0.1 eV means little. Searching 47 defects again, with three times the random moves, found a state that was over 0.1 eV lower at 5 of their 154 stable charges (3%), all in oxides.", "notes": ["With one k-point, atoms that should be alike beside a deep defect in silicon can differ in their places and shifts, and the most shifted of them is the one given. This host's narrow gap probably gives it the same error."], "lines": [{"line": "O 1s", "atom": "O1", "which": "the defect's own O", "neighbours_in_r²SCAN": "2 Ge at 1.85 Å", "Bader_charge_in_r²SCAN_e": -1.21, "against": "the line of O_i(0) in the same crystal", "shift_eV": {"r²SCAN": 0.08, "HSE06": 0.12, "PBEsol": 0.02}, "agreement_between_methods": "The three methods don't settle the sign, as at least one is within 0.1 eV of zero. They span 0.10 eV.", "parts_in_r²SCAN_eV": {"initial_state": 0.4, "screening": -0.32}, "alignment_and_images_included_in_r²SCAN_eV": -0.06, "reference_sites_in_r²SCAN": [{"neighbours": "2 Ge at 1.79 Å", "Bader_charge_e": -1.22}]}, {"line": "Ge 2p", "atom": "Ge2", "which": "the Ge whose bonds the defect changes most, or one of several such, which is on or near a site of its own, 1.9 Å from the nearest part of the defect", "neighbours_in_r²SCAN": "1 O at 1.85 Å and 3 Ge at 2.44 to 2.56 Å", "Bader_charge_in_r²SCAN_e": 0.58, "against": "the line of Ge in the perfect crystal", "shift_eV": {"r²SCAN": 0.51, "HSE06": 0.55, "PBEsol": 0.42}, "agreement_between_methods": "The three methods agree on the sign. They span 0.13 eV, or 26% of their mean size.", "parts_in_r²SCAN_eV": {"initial_state": 0.31, "screening": 0.2}, "alignment_and_images_included_in_r²SCAN_eV": -0.04, "reference_sites_in_r²SCAN": [{"neighbours": "4 Ge at 2.45 Å", "Bader_charge_e": 0.0}]}], "structure_in_r²SCAN": {"shape": "One O lies 0.97 Å from a 4-fold site of Ge, with 2 Ge at 1.85 Å.", "largest_force_eV_per_Å": 0.03, "triplet_above_the_closed_shell_at_this_structure_and_k_point_eV": 0.44, "references": {"O_i(0)": "One O lies between the sites, with 2 Ge at 1.79 Å. Of the host's other atoms, these have drawn apart: Ge–Ge from 2.45 to 3.36 Å."}, "primitive_cell_Å": ["0.0000 2.8289 -2.8289", "-2.8285 -2.8288 0.0000", "0.0000 2.8289 2.8289"], "supercell_matrix": [[3, 6, 3], [3, 0, 3], [3, 0, -3]], "nearest_image_Å": 17}, "run_times": ["r²SCAN relaxation in VASP, with core levels and a triplet's single point (216 atoms): 4,261 s on 16 vCPUs (AMD EPYC).", "r²SCAN relaxation of the perfect cell in VASP, with core levels (216 atoms): 403 s on 16 vCPUs (AMD EPYC).", "r²SCAN relaxation in VASP, with no result: 1,777 s on 16 vCPUs (Intel Xeon).", "r²SCAN relaxation in VASP, with core levels and a triplet's single point (217 atoms): 1,812 s on 32 vCPUs (AMD EPYC).", "r²SCAN single point in VASP, and its Bader charges in critic2, 3 runs (216 to 217 atoms): 897 to 1,305 s each on 16 vCPUs (AMD EPYC, Intel Xeon).", "r²SCAN single points without a core hole and with each, in VASP, from a semilocal warm-up, 4 runs (216 to 217 atoms): 807 to 1,584 s each on 16 vCPUs (AMD EPYC, Intel Xeon).", "HSE06 single point without a core hole, in VASP, from a semilocal warm-up, 5 runs (216 to 217 atoms): 1,335 to 2,423 s each on 16 vCPUs (AMD EPYC, Intel Xeon).", "HSE06 single point with a core hole, in VASP, from a semilocal warm-up, 4 runs (216 to 217 atoms): 1,884 to 2,392 s each on 16 vCPUs (AMD EPYC, Intel Xeon).", "PBEsol single points without a core hole and with each, in VASP, from a semilocal warm-up, 4 runs (216 to 217 atoms): 379 to 967 s each on 16 vCPUs (AMD EPYC).", "PBEsol single point without a core hole, in VASP, from a semilocal warm-up (216 atoms): 180 s on 16 vCPUs (AMD EPYC)."]}